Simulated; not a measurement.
{"formula": "Sr2V2O7", "space_group": "Cmc2_1", "property": "spin–orbit splittings at the band edges", "method": {"name": "r²SCAN with spin–orbit coupling", "program": "dft", "known_error": "In our tests on 11 semiconductors with no atom heavier than tellurium, r²SCAN's split-off energies were typically 5% under the measured ones (in Carrier and Wei, arXiv:cond-mat/0403409), while its gaps are usually too narrow, and its spin splittings have had only one test against measurement (Sakano et al., arXiv:1205.3005)."}, "notes": ["The bands, and so the gap, were made self-consistent with spin–orbit coupling, with no atom moved.", "Coordinates of k are in the reciprocal axes of the conventional cell.", "The remaining notes are on the crystal's structure and ground state.", "The gap in r²SCAN is typically 20 to 30% too narrow, by our tests."], "caution": "The crystal's structure or ground state is in some doubt; see the notes after the results.", "values": {"r²SCAN_gap_without_the_coupling_eV": 1.68, "r²SCAN_gap_with_the_coupling_eV": 1.68, "valence_top_at": "near k = (0.5, 0.17, 0)", "conduction_bottom_at": "zone-boundary point k = (0, 1, 0)", "valence_spin_splitting_meV": 0, "conduction_spin_splitting_meV": 0, "conduction_spin_splitting_coefficient_α_eV_Å": "under 0.05"}, "measured": ["Measured on Sr2V2O7 (P-1): band gap 2.97 eV (powder, UV-visible absorption edge)."], "structure": {"cell": {"a": 3.704, "b": 25.647, "c": 5.846}, "sites": [["Sr", "4a", 0, 0.0489, 0], ["Sr", "4a", 0, 0.1983, 0.3707], ["V", "4a", 0, 0.334, 0.4077], ["V", "4a", 0, 0.4333, 0.0029], ["O", "4a", 0, 0.0556, 0.5521], ["O", "4a", 0, 0.1532, 0.9677], ["O", "4a", 0, 0.2843, 0.6091], ["O", "4a", 0, 0.3005, 0.1673], ["O", "4a", 0, 0.3826, 0.8276], ["O", "4a", 0, 0.4047, 0.3032], ["O", "4a", 0, 0.4863, 0.811]], "relaxed_in": "r²SCAN", "starting_structure": "a guess, made by putting other elements into another crystal's structure, and relaxing or resizing it with learned potentials"}, "ground_state": {"method": "r²SCAN", "program": "dft", "energy_above_hull_meV_per_atom": 92, "magnetic_order": "none"}, "notes_on_the_results": {"notes": ["Without the coupling, neither edge is a threefold level that lies clear of the other bands, so no split-off energy is given.", "Spins at the valence edge: the band's two branches lie within 1 meV of each other. At the zone-boundary point k = (0.5, 0.5, 0) the level is fourfold, or nearly, so no one linear coefficient describes it.", "Spins at the conduction edge: the band's two branches lie within 1 meV of each other. Near the zone-boundary point k = (0, 1, 0) they have no splitting that is linear in k, or one with a coefficient under 0.05 eV Å.", "The remaining notes are on the crystal's structure and ground state.", "The crystal lies 92 meV per atom above another structure of this formula, in space group P4_1."]}, "run_times": {"this_property": ["r²SCAN+SOC single point with band energies (22 atoms, 48 k-points, with a search for the band edges over many further k-points): 79 s on 16 vCPUs (AMD EPYC)."]}}